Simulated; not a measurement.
{"material": "amorphous Sn₅₉In₂₇Ga₁₄ oxide", "nominal_atomic_percent": {"Ga": 5.01, "In": 9.66, "O": 64.22, "Sn": 21.11}, "how_its_cells_were_made": "The learned potential PET-MAD-S 1.6 cooled 6 melts of about 100 atoms (starting temperature 3400 to 3700 K) at 75 to 81 K/ps, with its pressure corrected to DFT's, to 45% of their starting temperature, and then to 300 K in a few ps. VASP, in r²SCAN+rVV10 without spin, then relaxed each glass's atoms and volume at 0 K. Springs kept the hot anions from pairing. So fast a quench leaves more disorder than a real glass has, and the composition may really crystallise or unmix.", "cell": "Number 6 of 6. One cell's values scatter about the glass's.", "atoms_in_the_cell": {"Ga": 5, "In": 11, "O": 66, "Sn": 21}, "structure": {"method": "A learned potential's quench, last relaxed in r²SCAN+rVV10 by our DFT code.", "cubic_cell_side_angstrom": 10.937, "positions_angstrom": {"Ga": [[8.25, 7.58, 5.67], [3.34, 0.56, 1.47], [6.28, 2.73, 1.28], [9.21, 9.78, 7.77], [0.83, 9.24, 6.05]], "In": [[2.16, 1.05, 4.97], [5.66, 6.13, 7.16], [3.48, 4.46, 1.96], [5.68, 3.84, 4.16], [5.24, 7.37, 3.88], [8.9, 10.42, 4.81], [2.83, 0.82, 8.99], [8.79, 4.7, 2.77], [8.46, 6.85, 9.22], [3.37, 5.66, 9.69], [8.56, 4.56, 6.17]], "O": [[6.55, 6.93, 5.43], [1.76, 4.36, 7.1], [10.14, 5.74, 9.71], [1.06, 10.25, 9.44], [3.4, 7.67, 5.05], [4.41, 7.84, 7.49], [1.26, 7.68, 10.71], [8.82, 6.47, 7.01], [6.7, 9.91, 9.92], [4.96, 5.45, 3.1], [7.19, 4.36, 1.47], [2.13, 6.73, 8.19], [9.46, 8.01, 4.18], [0.11, 0.89, 0.81], [1.67, 3.45, 2.19], [4.82, 2.86, 2.41], [1.39, 8.18, 2.86], [7.74, 9.63, 3.06], [1.42, 10.11, 4.59], [2.41, 9.86, 1.15], [2.1, 0.85, 2.81], [8.07, 9.25, 6.42], [6.68, 4.32, 7.06], [2.81, 1.66, 0.01], [4.47, 2.01, 8.06], [0.1, 2.33, 5.45], [4.5, 4.54, 8.43], [10.36, 9.09, 1.32], [7.3, 1.55, 2.36], [8.64, 2.27, 10.87], [4.07, 5.21, 5.95], [9.66, 8.63, 9.14], [5.6, 10.06, 7.27], [7.61, 4.6, 9.58], [1.89, 4.49, 10.51], [4.84, 7.72, 1.79], [10.16, 6.39, 2.02], [2.2, 6.08, 1.58], [7.03, 0.62, 4.99], [3.97, 0.32, 5.68], [3.81, 7.67, 10.22], [7.77, 7.3, 0.37], [1.71, 5.48, 4.29], [9.56, 3.56, 7.68], [5.06, 0.13, 1.67], [10.1, 0.16, 3.27], [3.71, 9.98, 9.37], [5.22, 9.42, 4.28], [9.95, 2.92, 2.89], [2.28, 9.42, 7.15], [4.77, 5.1, 0.3], [6.0, 2.16, 10.48], [7.67, 4.03, 4.4], [7.08, 1.66, 8.08], [10.38, 10.35, 6.44], [0.26, 2.57, 9.4], [10.14, 5.1, 4.48], [2.62, 3.04, 4.8], [7.38, 6.73, 2.83], [8.57, 10.76, 0.57], [9.25, 0.27, 8.94], [5.13, 2.63, 5.66], [2.03, 1.65, 7.27], [10.47, 4.03, 0.63], [0.65, 7.42, 5.81], [6.46, 7.16, 8.85]], "Sn": [[2.35, 6.27, 6.17], [6.15, 3.39, 8.8], [10.28, 10.16, 10.48], [0.72, 3.63, 4.01], [2.19, 8.58, 9.06], [0.43, 2.85, 7.38], [7.51, 0.75, 9.95], [3.54, 3.37, 6.7], [9.44, 3.79, 9.78], [2.89, 7.92, 1.22], [5.38, 8.86, 8.99], [0.86, 10.14, 2.59], [0.24, 6.84, 3.86], [0.49, 5.87, 0.35], [9.26, 1.35, 1.8], [8.67, 8.12, 2.05], [6.19, 10.86, 3.23], [6.22, 6.17, 1.21], [4.1, 9.29, 6.04], [1.1, 2.7, 0.36], [5.77, 0.98, 6.61]]}}, "density": {"method": "The volume that VASP's r²SCAN+rVV10 gave after the learned potential's quench.", "known_error": "It was 4% from the measured density (root mean square) in 45 oxide glasses and dense films.", "g_per_cm3": 6.55}, "thermal_conductivity": {"method": "Calculated by the harmonic theory of Allen and Feldman, in r²SCAN+rVV10 without spin, by our plane-wave PAW DFT code. That relaxed the cell's atoms again at its volume, to 0.003 eV/Å, and found its force constants by perturbation theory, at 500 eV and Γ. They were interpolated to 4×4×4 wavevectors, with the long-ranged forces of the Born charges. A mode's diffusivity sums its couplings to the others by the heat flux, and we gave that sum's delta function a Gaussian's standard deviation of 1.1 meV, which is four spacings of the lower half of the modes. The modes have Bose–Einstein statistics, and the structure is frozen at every temperature. Anharmonicity, the long free paths of sound waves, any electrons' heat and a film's interfaces are left out.", "known_error": "It usually reads low, and it failed its check on films. For about 55 bulk oxide glasses at room temperature, it gave a median 0.8 of the measured value, and 0.65 to 1.1 for eight in ten. About a quarter of those were measured as diffusivities, which we multiplied by our own heat capacities. For 19 oxide and nitride films the median was 0.8 too, but that range was 0.5 to 1.6, and it predicted the changes between one laboratory's films no better than assuming none. In–Zn and In–Ga–Zn oxides read 0.45 to 0.75, and no oxide of Hf or Zr could be checked. Other temperatures are nearly unchecked, and the cold values can be much lower still, as Si₃N₄'s was at 100 K.", "at_300_k_w_per_m_k": 0.768, "along_x_y_and_z_at_300_k_w_per_m_k": [0.737, 0.772, 0.795], "by_temperature_w_per_m_k": {"100 K": 0.41, "150 K": 0.548, "200 K": 0.648, "250 K": 0.719, "300 K": 0.768, "400 K": 0.829, "500 K": 0.862, "600 K": 0.882}}, "dielectric_response": {"method": "Perturbation theory in r²SCAN+rVV10 by our DFT code, on a shifted 2×2×2 mesh, with the ions' part from the harmonic modes at Γ. One soft mode can dominate that part in a cell.", "known_error": "These weren't themselves checked against measurements. In 356 oxide cells both constants were a median 2% above those of a method in VASP, whose static constant erred by about 25% against measured oxides. That one was 1.6 to 1.8 times too high for five of nine films with much La or Zr, and only 0.4 to 0.6 of the four highest measured constants, those of Nb₂O₅, SrTa₂O₆, LaLuO₃ and a bismuth borate.", "electronic_dielectric_constant": 4.29, "static_dielectric_constant": 13.6, "mean_born_charges_e": {"Ga": 2.88, "In": 3.31, "O": -2.07, "Sn": 4.08}}, "run_times": ["r²SCAN+rVV10 relaxation, perturbation theory with a field and Allen–Feldman sums in our DFT code (103 atoms): 629 s on 16 vCPUs (AMD EPYC)."]}